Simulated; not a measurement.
{"formula": "TlInHfBr6", "space_group": "P-31c", "property": "Bader charges", "method": {"name": "r²SCAN+rVV10, with Bader's analysis of the density", "program": "our DFT code", "known_error": "In our tests on over 100 crystals, our DFT code's and VASP's mean charges of an element differed by 0.01 e in the median, and by about 0.3 e at most, in perchlorates, where our DFT code's match a calculation with all the electrons."}, "notes": ["A Bader charge is not an oxidation state: in a salt it's usually smaller, and in an alloy it also counts how the atoms share the space.", "Our own script averages the atoms' charges, and gives any maximum of the density on a bond between two like atoms of a non-metal or metalloid to those atoms.", "The values leave out spin–orbit coupling.", "The remaining notes are on the crystal's structure and ground state.", "The gap of a halide in r²SCAN+rVV10 is typically 25 to 35% too narrow, by our tests."], "values": {"mean_charges_e": {"Tl": 0.73, "In": 0.78, "Hf": 2.31, "Br": -0.64}, "mean_basin_volumes_Å3": {"Tl": 33.6, "In": 31.9, "Hf": 12.6, "Br": 39.6}}, "structure": {"cell": {"a": 7.809, "c": 12.204}, "sites": [["Tl", "2b", 0, 0, 0], ["In", "2c", "1/3", "2/3", 0.25], ["Hf", "2d", "2/3", "1/3", 0.25], ["Br", "12i", 0.0584, 0.3946, 0.6267]], "relaxed_in": "r²SCAN+rVV10", "starting_structure": "a calculated one from the Alexandria database"}, "ground_state": {"method": "r²SCAN+rVV10", "program": "our DFT code", "energy_above_hull_meV_per_atom": 67, "magnetic_order": "none"}, "notes_on_the_results": {"notes": ["The basins leave out 2% of the cell, where the density is under 0.001 electrons per bohr³."]}, "run_times": {"this_property": ["Our DFT code, r²SCAN+rVV10 single point with Bader charges (18 atoms, 75 k-points): 14 s on 16 vCPUs (Intel Xeon)."]}}